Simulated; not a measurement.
{"formula": "Na2PdSnF8", "space_group": "P-1", "property": "effective masses", "method": {"name": "r²SCAN without spin–orbit coupling or phonons, as the bare bands' conductivity masses, averaged over each edge's carriers at 300 K", "program": "The DFT code and BoltzTraP2 26.3.1"}, "notes": ["A carrier's mass is the harmonic mean over directions.", "The distance to the next band is the least at one k-point, among the states within 0.1 eV of the edge.", "A density-of-states mass gives the effective density of states at 300 K, and can lie under the conductivity mass where a band isn't parabolic.", "Spin–orbit coupling on its heavy atoms can change the masses markedly.", "Values are capped at 50 mₑ. A heavier mass is only rough, and the interpolation's noise can make it far too light.", "Coordinates of k are in the reciprocal axes of the conventional cell.", "The remaining notes are on the crystal's structure and ground state.", "In our tests on compounds of Rh, Ir, Pd, Pt or Au with oxygen or a halogen, the gap in r²SCAN was typically 30 to 50% narrower than HSE06's, which may itself be too wide."], "caution": "Some of these results are doubtful; see the notes after them.", "values": {"electron_mass_mₑ": 5.3, "electron_masses_by_direction_mₑ": {"along [1−10]": 2.2, "at 2° from c": 12, "at 5° from [110]": "over 50"}, "electron_density_of_states_mass_mₑ": 9.0, "effective_density_of_conduction_states_at_300_K_per_cm3": 6.8e+20, "conduction_bottom_at": "zone-boundary point k = (0.5, 0.5, 0)", "distance_to_the_next_conduction_band_eV": 1.63, "hole_mass_mₑ": 15, "hole_masses_by_direction_mₑ": {"at 5° from c": 8.6, "at 11° from a": 20, "at 9° from the normal to the ac plane": 26}, "hole_density_of_states_mass_mₑ": 12, "effective_density_of_valence_states_at_300_K_per_cm3": 1.1e+21, "valence_top_at": "zone-boundary point k = (0.5, 0, 0)", "distance_to_the_next_valence_band_eV": 0.01}, "structure": {"cell": {"a": 4.934, "b": 4.993, "c": 6.989, "alpha": 85.09, "beta": 86.94, "gamma": 85.91}, "sites": [["Na", "2i", 0.4743, 0.4857, 0.7554], ["Pd", "1a", 0, 0, 0], ["Sn", "1b", 0, 0, 0.5], ["F", "2i", 0.1353, 0.1607, 0.7341], ["F", "2i", 0.1603, 0.2721, 0.3235], ["F", "2i", 0.3028, 0.7285, 0.9962], ["F", "2i", 0.3311, 0.7601, 0.4867]], "relaxed_in": "r²SCAN", "starting_structure": "a calculated one from the Alexandria database"}, "ground_state": {"method": "r²SCAN", "program": "dft", "energy_above_hull_meV_per_atom": 57, "magnetic_order": "none"}, "notes_on_the_results": {"notes": ["Electrons, whose edge lies at the zone-boundary point k = (0.5, 0.5, 0): 2.17 mₑ along [1−10], 11.7 at 2° from c and 55 at 5° from [110], with a harmonic mean of 5.32. Their density-of-states mass, with all bands and valleys, is 9.03 mₑ. At the edge's own wavevector, the next band lies 2.87 eV higher. Among the states within 0.1 eV of the edge, that vertical distance falls to about 1.63 eV.", "HSE06 puts the conduction bottom at Γ, so the electrons' masses may differ from these.", "The gap of these bands, 1.69 eV, is well under HSE06's with spin–orbit coupling, 3.59, so their edges may be other states than the real ones, or have other shapes."], "on_the_method": {"known_error": "We have no test on bands as narrow as its electrons' and holes', whose masses depend strongly on the functional, and whose real carriers often hop as small polarons."}}, "run_times": {"this_property": ["r²SCAN single point with band energies, 4 runs (12 atoms, 60 k-points): from 8 s to 17 s (both of those: bands at 320 k-points) on 16 vCPUs (Intel Xeon), summing to 46 s.", "BoltzTraP2, band interpolation and Boltzmann transport (12 atoms, 3 bands, 438 irreducible k-points): 6 s on 4 vCPUs (Intel Xeon).", "Together these used 13 vCPU-minutes."]}}